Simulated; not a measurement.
{"formula": "NdB3O6", "space_group": "C2/c", "property": "point defect", "of": {"defect": "Si on B's site", "site": ["B", "8f", 0.2254, 0.433, 0.0839]}, "method": {"name": "HSE06 supercell at one k-point, with the atoms held where r²SCAN left them after a search in PBEsol, and corrected for its size", "program": "VASP 6.6.1, with our DFT code for the band gap and the permittivities, and pydefect 0.10.1 for the correction"}, "notes": ["Charges from +1 to −1 were calculated, in a supercell of 80 atoms whose images lie 9.8 Å apart. There, at one mean-value k-point, away from Γ, VASP relaxed twelve defect structures with PBEsol, and then, with r²SCAN, the best at each charge that the defect held. A relaxation stops, often at its first step in the second functional, once it is predicted to gain under 4 meV more in the first or 8 meV in the second, and that gain is counted. One that runs out of steps may have up to 50 meV left. The size correction (after Kumagai and Oba) uses a static permittivity of 7.7 to 8.6 by axis. Of two sites it is on the one that is lowest at a charge of +1, by 0.61 eV in PBEsol. Its other charges were started only there, and on another site its levels may differ.", "Only the nearest neighbours are listed, so longer bonds may be left out.", "The remaining notes are on the crystal's structure and ground state.", "A real form can lie above another if it is made at high pressure or temperature. DFT can also misrank two forms, as r²SCAN puts rutile above anatase, and hcp Co above bcc.", "Nd is calculated as trivalent, with its 4f electrons held in the core, so their moment and levels are left out. Its PAW file is pslibrary's, regenerated with an added f projector that was set by agreement with VASP.", "The gap in r²SCAN is usually too narrow, but the 4f levels that are left out, above all Pr's and Tb's, can really lie inside a wide gap, and make the real one narrower still."], "caution": "Some of these results are doubtful; see the notes after them.", "structure": {"cell": {"a": 9.8, "b": 8.102, "c": 6.37, "beta": 126.56}, "sites": [["Nd", "4e", 0, 0.1984, 0.25], ["B", "4e", 0, 0.7791, 0.25], ["B", "8f", 0.2254, 0.433, 0.0839], ["O", "8f", 0.1022, 0.3123, 0.9926], ["O", "8f", 0.1056, 0.1118, 0.712], ["O", "8f", 0.2006, 0.4121, 0.5009]], "relaxed_in": "r²SCAN", "starting_structure": "a measured one from the Crystallography Open Database"}, "values": {"host_band_gap_eV": 7.38, "stable_charges": [1, -1], "transition_levels": [{"charges": "+1/-1", "above_valence_band_eV": 4.72, "below_conduction_band_eV": 2.66}]}, "ground_state": {"method": "r²SCAN", "program": "our DFT code", "energy_above_hull_meV_per_atom": 11, "magnetic_order_without_4f_moments": "none"}, "notes_on_the_results": {"notes": ["VASP then ran HSE06 on three of the defect's structures and on the perfect cell, with the atoms held. Those are the states that were stable in r²SCAN or might become so, and the hybrid hasn't tested any other charge. The valence-band top is the perfect cell's highest level, moved by r²SCAN's step from its k-point to the true top, and the gap of 7.4 eV is HSE06's by our DFT code. The 4f electrons of Nd are held in the core, so any band edge, level or trapping that they would bring is left out.", "As the Fermi level rises through the gap, the defect's charge goes from +1 to −1. (+1/−1) lies 4.72 eV above the valence-band top and 2.66 eV below the conduction-band bottom. It takes more than one electron at once (negative U), and there the charge 0 lies 0.88 eV higher.", "Counting from the valence-band top, the study from r²SCAN's energies, in the same gap, has (+1/−1) at 4.70 eV.", "At a charge of +1, it has 4 O at 1.57 to 1.68 Å, where B had 3 O at 1.33 to 1.41 Å, and lies 0.5 Å off the site. At a charge of −1, it has 3 O at 1.62 to 1.68 Å, where B had 3 O at 1.33 to 1.41 Å, and lies 0.8 Å off the site.", "HSE06 often makes so wide a gap too narrow, by a few tenths of an eV or, in the widest, by over 2 eV, so levels may lie further from one edge or both than is given, and one just inside the true gap may be missed.", "The remaining notes are on the crystal's structure and ground state.", "The crystal lies 11 meV per atom above another structure of this formula, one from the Materials Project in space group Pnma."], "on_the_method": {"known_error": "Twenty donors' levels were 0.13 eV from measured ones on average, but the eight deeper than 0.1 eV were 0.3 off and the worst 1.2."}}, "run_times": {"this_property": ["Our DFT code, r²SCAN single point (20 atoms, 48 k-points): 6 s on 4 vCPUs (AMD EPYC).", "Our DFT code, HSE06 single point with band energies (20 atoms, 3×3×3 k-mesh, bands at 5 k-points): 58 s on 16 vCPUs (AMD EPYC).", "Our DFT code, r²SCAN single point with band energies (20 atoms, 100 k-points, bands at 4 k-points): 16 s on 4 vCPUs (AMD EPYC).", "Our DFT code, r²SCAN DFPT Γ-point phonons, permittivity and Born charges with their ground state (20 atoms, 48 k-points): 4.6 min on 16 vCPUs (AMD EPYC).", "pydefect, finite-size charge corrections, 13 runs: 2 to 3 s each on 4 vCPUs, summing to 29 s.", "Its runs, timed or not, include those on the perfect crystal, and the semilocal search for the defect's structures."]}}